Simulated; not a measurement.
{"formula": "Lu2CuB4O10", "space_group": "P2_1/c", "property": "electric field gradients and quadrupole couplings", "method": {"name": "r²SCAN+U (U = 3 eV on Cu)", "program": "dft", "known_error": "In our tests on 74 crystals, none a known magnet or with a U, 83 quadrupole couplings lay typically 10% from the measured ones, but small ones can be far off, and in four salts with nearly degenerate d orbitals Fe's Mössbauer splittings were mostly 1.6 to 3 times too large."}, "notes": ["The gradients are for atoms at rest. Vzz is the tensor's principal value of largest size. A coupling is the size of eQVzz/h, for the isotope's tabulated quadrupole moment Q (Stone, IAEA, INDC(NDS)-0833, 2021). A site's number counts its element's sites in the structure's order.", "Spin–orbit coupling is left out, which can move the gradients at and beside Lu. In our tests it moved some heavy elements' by next to nothing, and Bi's in Bi₂Se₃ by over half.", "The gradients are those of the magnetic state, whose order, uneven filling of the orbitals or slight distortion can give a site a gradient or an asymmetry that the structure's symmetry forbids. Where it makes a site's atoms differ, the largest is given. An NQR line leaves out the hyperfine field of that order, which would split it.", "The remaining notes are on the crystal's structure and ground state.", "In our tests on ten oxides and oxychlorides of divalent Cu, the gap in r²SCAN with a U missed measured ones by 0.4 eV on average, and was from 1.0 too narrow to 0.4 too wide.", "r²SCAN+U can choose the wrong magnetic order, or give one to a crystal that really has none."], "caution": "Some of these results are doubtful; see the notes after them.", "values": {"sites": {"Lu": {"Vzz_1e21_V_per_m2": 18.4, "asymmetry": 0.37, "isotope": "175Lu", "quadrupole_coupling_size_MHz": 1549, "highest_NQR_line_MHz": 327}, "Cu": {"Vzz_1e21_V_per_m2": -17.5, "asymmetry": 0.52, "Vzz_axis": "at 89° to its shortest bond (to O)", "isotope": "63Cu", "quadrupole_coupling_size_MHz": 93.0, "highest_NQR_line_MHz": 48.5}, "B1": {"Vzz_1e21_V_per_m2": -0.83, "asymmetry": 0.7, "isotope": "11B", "quadrupole_coupling_size_MHz": 0.816, "highest_NQR_line_MHz": 0.44}, "B2": {"Vzz_1e21_V_per_m2": -0.37, "asymmetry": 0.94, "isotope": "11B", "quadrupole_coupling_size_MHz": 0.359, "highest_NQR_line_MHz": 0.204}, "O1": {"Vzz_1e21_V_per_m2": 6.63, "asymmetry": 0.36, "isotope": "17O", "quadrupole_coupling_size_MHz": 4.11, "highest_NQR_line_MHz": 1.2}, "O2": {"Vzz_1e21_V_per_m2": 7.37, "asymmetry": 0.39, "isotope": "17O", "quadrupole_coupling_size_MHz": 4.56, "highest_NQR_line_MHz": 1.33}, "O3": {"Vzz_1e21_V_per_m2": 6.35, "asymmetry": 0.89, "isotope": "17O", "quadrupole_coupling_size_MHz": 3.93, "highest_NQR_line_MHz": 1.06}, "O4": {"Vzz_1e21_V_per_m2": 7.93, "asymmetry": 0.71, "isotope": "17O", "quadrupole_coupling_size_MHz": 4.91, "highest_NQR_line_MHz": 1.36}, "O5": {"Vzz_1e21_V_per_m2": 8.08, "asymmetry": 0.85, "isotope": "17O", "quadrupole_coupling_size_MHz": 5.0, "highest_NQR_line_MHz": 1.36}}}, "structure": {"cell": {"a": 4.52, "b": 7.176, "c": 9.256, "beta": 89.82}, "sites": [["Lu", "4e", 0.0023, 0.1025, 0.3354], ["Cu", "2a", 0, 0, 0], ["B", "4e", 0.4641, 0.7311, 0.9196], ["B", "4e", 0.469, 0.097, 0.8368], ["O", "4e", 0.2145, 0.5902, 0.6663], ["O", "4e", 0.2328, 0.6087, 0.96], ["O", "4e", 0.3218, 0.5903, 0.3604], ["O", "4e", 0.3361, 0.1643, 0.6987], ["O", "4e", 0.3517, 0.2199, 0.9526]], "relaxed_in": "r²SCAN+U (U = 3 eV on Cu)", "starting_structure": "a measured one from the Crystallography Open Database"}, "ground_state": {"method": "r²SCAN+U", "program": "dft", "energy_above_hull_meV_per_atom": 0, "magnetic_order": "ferromagnetic", "kind_of_order_is_decided_in_this_method": false}, "notes_on_the_results": {"notes": ["By Löwdin's projections, Cu's d orbitals hold 9.28 electrons, and dxy + dx²−y² − (dxz + dyz)/2 − dz² is −0.63, with z along the axis of Vzz. These counts move charge from anions to cations, so they compare only between sites with like neighbours, and to about 0.03 electron. A positive imbalance makes Vzz more positive, but uneven p orbitals, which aren't counted, often outweigh it.", "Where the asymmetry is near 1, Vzz's sign and axis say little.", "The remaining notes are on the crystal's structure and ground state.", "The magnetic order is undecided, since the lowest states are too close to rank with confidence.", "The electrons with a U may settle in several states, and this is the lowest that a search found in this cell."]}, "run_times": {"this_property": ["r²SCAN+U single point with electric field gradients (34 atoms, 120 k-points, spin-polarised): 56 s on 16 vCPUs (AMD EPYC).", "r²SCAN+U single point (34 atoms, 120 k-points, spin-polarised): 72 s on 16 vCPUs (AMD EPYC).", "Together these used 34 vCPU-minutes."]}}